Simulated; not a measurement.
{"formula": "Rb5KAu6", "space_group": "Immm", "property": "relaxed structure and formation energy", "method": {"name": "r²SCAN", "program": "our DFT code", "known_error": "On alloys and other crystals with few anions or none in our tests, it missed measured formation enthalpies by 0.05 eV per atom and volumes by 1.5% on average. Its competing phases and elements may have used any of our builds. Put on one zero, their energies agreed within 0.13 meV per atom in nine of ten, but about one magnetic run in fifty ended in another state."}, "notes": ["A learned potential took the relaxation's first steps, and DFT finished it. No distortion of lower symmetry was looked for, except any that an order of spins or orbitals brings, so the crystal may be unstable against one.", "The values with spin–orbit coupling rest on a further run, with no atom moved. All the others leave it out. In our tests on six compounds, our DFT code and VASP differed by 0.01 eV per atom on average in the coupling's effect on the formation energy.", "The hull is built from a list of measured and predicted phases of these elements, in the same method. Most of those were relaxed by a learned potential and then loosely by DFT, which in a few left the potential's cell as it was.", "In our tests the cohesive energies of 22 transition metals missed by 0.4 eV per atom on average, and a compound carries its elements' errors in proportion.", "A label such as Rb1 counts that element's sites, in the structure's order.", "The formation energy is relative to bcc Rb, bcc K and fcc Au.", "Our list of phases has no other structure of this formula, so none was compared.", "In an intermetallic compound, boride, carbide or silicide of a transition metal, the gap in r²SCAN can be too wide as well as too narrow."], "caution": "Some of these results are doubtful; see the notes after them.", "structure": {"cell": {"a": 5.764, "b": 8.112, "c": 17.271}, "sites": [["Rb", "2a", 0, 0, 0], ["Rb", "4i", 0, 0, 0.3296], ["Rb", "4j", 0.5, 0, 0.1642], ["K", "2d", 0.5, 0, 0.5], ["Au", "4h", 0, 0.2342, 0.5], ["Au", "8l", 0, 0.2575, 0.1633]], "relaxed_in": "r²SCAN", "before_relaxation": {"source": "a calculated one from the Alexandria database", "space_group": "Immm", "cell": {"a": 5.867, "b": 8.278, "c": 17.566}, "sites": [["Rb", "2a", 0, 0, 0], ["Rb", "4i", 0, 0, 0.331], ["Rb", "4j", 0.5, 0, 0.1649], ["K", "2d", 0.5, 0, 0.5], ["Au", "4h", 0, 0.2382, 0.5], ["Au", "8l", 0, 0.2564, 0.1635]]}}, "values": {"formation_energy_eV_per_atom": -0.301, "energy_above_hull_meV_per_atom": 27, "cohesive_energy_eV_per_atom": 2.39, "band_gap_eV": 0.41, "gap_is_direct": false, "least_direct_gap_eV": 1.07, "density_g_per_cm3": 6.78, "volume_Å3_per_atom": 33.65, "magnetic_order": "none", "formation_energy_with_spin_orbit_eV_per_atom": -0.239, "band_gap_with_spin_orbit_eV": 0.37, "least_direct_gap_with_spin_orbit_eV": 1.03, "dimensions_of_bonding": 3, "is_polar": false, "nearest_neighbours_Å": {"K–Au": 3.44, "Rb–Au": 3.49}, "neighbours": {"Rb1": "8 Au (4 at 3.51 and 4 at 3.60 Å), 4 Rb at 4.04 Å and 2 K at 4.06 Å", "Rb2": "8 Au (4 at 3.49, 2 at 3.50 and 2 at 3.55 Å) and 4 Rb at 4.06 Å", "Rb3": "8 Au (6 at 3.56 and 2 at 3.57 Å) and 6 Rb (2 at 4.04 and 4 at 4.06 Å)", "K": "8 Au (4 at 3.44 and 4 at 3.45 Å) and 6 Rb (2 at 4.06 and 4 at 4.12 Å)", "Au1": "2 K at 3.45 Å and 6 Rb (2 at 3.50, 2 at 3.56 and 2 at 3.60 Å)", "Au2": "1 K at 3.44 Å and 7 Rb at 3.49 to 3.57 Å"}, "shortest_distances_of_other_pairs_Å": {"Au–Au": 3.8}, "lowest_mixture_of_other_formulas": [{"formula": "RbAu", "space_group": "Cmcm", "share_of_atoms": 0.833, "formation_energy_eV_per_atom": -0.326, "structure_is_from": "Alexandria"}, {"formula": "KAu", "space_group": "Cmcm", "share_of_atoms": 0.167, "formation_energy_eV_per_atom": -0.336, "structure_is_from": "Alexandria"}], "energy_above_that_mixture_meV_per_atom": 27}, "notes_on_the_results": {"notes": ["With a gap as narrow as this crystal's, r²SCAN can put the wrong valley lowest, as it does in Ge.", "The RbAu in the mixture lies 24 meV per atom below a measured form, which is in space group Pm-3m (COD 1517938).", "The relaxed crystal is itself among the listed phases, one from Alexandria.", "No moments survive from a start with parallel spins.", "The band gap is indirect, from Γ to the zone-boundary point k = (0.5, 0, 0.5). The least direct gap lies at a point near k = (0, 0, 0.3). Here k is in the reciprocal axes of the conventional cell."]}, "run_times": {"relaxation_and_ground_state": ["The learned potential PET-MAD, first guess at the structure, which DFT may not use (12 atoms): 11 s on 4 vCPUs (Intel Xeon).", "Our DFT code, r²SCAN single point, 4 runs (12 atoms): from 18 s (36 k-points) to 33 s (128 k-points) on 4 vCPUs (Intel Xeon), summing to 1.7 min.", "Our DFT code, r²SCAN relaxation (12 atoms, 48 k-points, 4 steps): 5 s on 16 vCPUs (AMD EPYC).", "Our DFT code, r²SCAN single point with band energies (12 atoms, 64 k-points, bands at 78 k-points): 16 s on 16 vCPUs (Intel Xeon).", "Our DFT code, r²SCAN single point with band energies, 2 runs (12 atoms, 64 k-points): 28 s (bands at 8 k-points) and 33 s (bands at 21 k-points) on 4 vCPUs (Intel Xeon).", "Our DFT code, r²SCAN+SOC single point with band energies (12 atoms, 36 k-points, bands at 11 k-points): 22 s on 16 vCPUs (Intel Xeon).", "Together these used 23 vCPU-minutes."]}}